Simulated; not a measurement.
{"formula": "MnNi9Sb2", "space_group": "P4/mmm", "property": "magnetic ground state among collinear orders", "method": {"name": "r²SCAN", "program": "dft", "known_error": "On metals of V to Ni other than oxides and halides in our tests, it told rightly whether a magnet has a net moment or is an antiferromagnet in 82 of 96, made strong magnets' net moments 14% too large on average, and gave moments to 13 of 22 that have no magnetic order. Its competing phases and elements may have used any of our builds. Put on one zero, their energies agreed within 0.13 meV per atom in nine of ten, but about one magnetic run in fifty ended in another state."}, "notes": ["The moments are spins alone, and a site's is that within a sphere whose radius is about 0.4 of its atom's shortest bond.", "A label such as Ni1 counts that element's sites, in the structure's order.", "The values with spin–orbit coupling rest on a further run, with no atom moved and the spins started along c. All the others leave it out.", "The polarisation is averaged over about 0.1 eV.", "Moments that are too large can reverse the polarisation's sign, as they do in iron.", "In our tests r²SCAN made most magnetic metals' net moments too large, a few by over half. A weak moment can be several times too large, and even a large one may not be real."], "caution": "Some of these results are doubtful; see the notes after them.", "values": {"magnetic_order": "ferromagnetic", "kind_of_order_is_decided_in_this_method": false, "net_moment_μB_per_formula_unit": 6.17, "magnetisation_T": 0.49, "site_moments_μB": {"Mn": 3.66, "Ni1": 0.8, "Ni2": -0.16, "Ni3": 0.14, "Ni4": 0.5}, "spin_polarisation_at_fermi_level_percent": 5, "with_spin_orbit": {"sizes_of_spin_moments_μB": {"Mn": 3.67, "Ni": {"from": 0.09, "to": 0.78}}, "net_spin_moment_μB_per_formula_unit": 6.28}, "without_it_on_the_same_k_points": {"sizes_of_spin_moments_μB": {"Mn": 3.67, "Ni": {"from": 0.1, "to": 0.79}}, "net_spin_moment_μB_per_formula_unit": 6.29}, "list_of_orders": [{"order": "parallel spins", "energy_meV_per_magnetic_atom": 0}, {"order": "spins opposed in none of the Mn–Mn pairs at 3.66 Å and all at 10.88 Å", "energy_meV_per_magnetic_atom": 2.8}, {"order": "spins opposed in 1/4 of the Mn–Mn pairs at 3.66 Å and none at 10.88 Å", "energy_meV_per_magnetic_atom": 99}, {"order": "spins opposed in all of the Mn–Mn pairs at 3.66 Å and none at 10.88 Å", "energy_meV_per_magnetic_atom": 142}]}, "structure": {"cell": {"a": 3.661, "c": 10.876}, "sites": [["Mn", "1a", 0, 0, 0], ["Ni", "1c", 0.5, 0.5, 0], ["Ni", "2e", 0, 0.5, 0.5], ["Ni", "2h", 0.5, 0.5, 0.3327], ["Ni", "4i", 0, 0.5, 0.1578], ["Sb", "2g", 0, 0, 0.3267]], "relaxed_in": "r²SCAN", "starting_structure": "a calculated one from the Alexandria database"}, "ground_state": {"method": "r²SCAN", "program": "dft", "energy_above_hull_meV_per_atom": 25}, "notes_on_the_results": {"notes": ["By their coarse meshes of k-points, the list's energies can be several meV off.", "The magnetic order is undecided, since the lowest states are too close to rank with confidence. One of them has opposed spins and no net moment, and the values are for another.", "This is the lowest state found from eight collinear starts. The list's distances and energies, per magnetic atom, are from rougher runs with fewer k-points, on the structure relaxed from parallel spins. With the two compared states relaxed and with the full k-points, the best other state lies 0.6 meV per magnetic atom higher. The list leaves out further states, from +143 up. The atoms that count as magnetic here are all of the Mn and 1/9 of the Ni."]}}